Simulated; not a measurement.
{"formula": "Sc9Ga3O2", "space_group": "P-3m1", "property": "magnetic moments under pressure", "method": {"name": "r²SCAN, from cells of slightly less and more volume with the shape and atoms relaxed, at 0 K", "program": "dft", "known_error": "In our tests of r²SCAN on three strongly magnetic metals, the net moment's fall with pressure was within 12% of the measured one in two of them, but three times too small in YFe₂, and in 29 crystals whose d ln m/d ln V was 1 or more, another meta-GGA found no magnetic order in half, and typically differed by a factor of two in the rest."}, "notes": ["The remaining notes are on the crystal's structure and ground state.", "r²SCAN can give a metal moments that are too large, or that the real one lacks, and can choose the wrong order."], "structure": {"cell": {"a": 6.168, "c": 7.554}, "sites": [["Sc", "3e", 0.5, 0, 0], ["Sc", "6i", 0.1656, 0.8344, 0.3342], ["Ga", "1a", 0, 0, 0], ["Ga", "2d", "1/3", "2/3", 0.6666], ["O", "2d", "1/3", "2/3", 0.163]], "relaxed_in": "r²SCAN", "starting_structure": "a calculated one from the Alexandria database"}, "values": {"log_moment_slope_with_log_volume": 0.97, "hydrostatic_bulk_modulus_GPa": 93.8}, "ground_state": {"method": "r²SCAN", "program": "dft", "energy_above_hull_meV_per_atom": 23, "magnetic_order": "ferromagnetic"}, "notes_on_the_results": {"notes": ["With 2% less and more volume (steps of 0.02 in ln V), and the shape and atoms relaxed, in the same magnetic order, the pressure changes by +1.95 and −1.80 GPa, which is a bulk modulus of 93.8 GPa. Each 1% of volume changes a by 0.33% and c by 0.33%.", "The integral of the spin density's size, which is 0.29 μB per atom, changes by −1.91% when squeezed and by +1.96% when stretched, so d ln m/d ln V is 0.97. The net moment changes by −0.101 and +0.099 μB per formula unit."]}, "run_times": {"this_property": ["r²SCAN relaxation in a fixed cell, 5 runs (14 atoms, 448 k-points, spin-polarised): from 25 s (1 step) to 56 s (4 steps) on 16 vCPUs (AMD EPYC), summing to 3.3 min."]}}